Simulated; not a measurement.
{"formula": "BaMg4Pd", "space_group": "Pmma", "property": "Bader charges", "method": {"name": "r²SCAN, with Bader's analysis of the density", "program": "our DFT code", "known_error": "In our tests on over 100 crystals, our DFT code's and VASP's mean charges of an element differed by 0.01 e in the median, and by about 0.3 e at most, in perchlorates, where our DFT code's match a calculation with all the electrons."}, "notes": ["Sites are numbered by element in the order of the structure's list, and are given only where an element's atoms differ by 0.05 e or more.", "A Bader charge is not an oxidation state: in a salt it's usually smaller, and in an alloy it also counts how the atoms share the space.", "Our own script averages the atoms' charges, and gives any maximum of the density on a bond between two like atoms of a non-metal or metalloid to those atoms.", "Electrons between the atoms, as in an electride, count as an atom's unless the density has a maximum there."], "structure": {"cell": {"a": 8.935, "b": 4.39, "c": 8.117}, "sites": [["Ba", "2e", 0.25, 0, 0.4144], ["Mg", "2a", 0, 0, 0], ["Mg", "2f", 0.25, 0.5, 0.0413], ["Mg", "4j", 0.0694, 0.5, 0.7308], ["Pd", "2e", 0.25, 0, 0.8203]], "relaxed_in": "r²SCAN", "starting_structure": "a calculated one from the Open Quantum Materials Database"}, "values": {"mean_charges_e": {"Ba": 1.02, "Mg": 0.74, "Pd": -4.0}, "charges_of_unlike_sites_e": {"Mg1": 1.21, "Mg2": 0.55, "Mg3": 0.61}, "mean_basin_volumes_Å3": {"Ba": 33.1, "Mg": 17.8, "Pd": 54.9}}, "ground_state": {"method": "r²SCAN", "program": "our DFT code", "energy_above_hull_meV_per_atom": 4, "magnetic_order": "none"}, "run_times": {"this_property": ["Our DFT code, r²SCAN single point with Bader charges (12 atoms, 300 k-points): 7 s on 16 vCPUs (AMD EPYC)."]}}